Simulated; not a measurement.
{"formula": "NaHI2", "space_group": "Pnma", "property": "relaxed structure and formation energy", "method": {"name": "r²SCAN+rVV10", "program": "our DFT code"}, "notes": ["A learned potential took the relaxation's first steps, and DFT finished it. No distortion of lower symmetry was looked for, except any that an order of spins or orbitals brings, so the crystal may be unstable against one.", "The values with spin–orbit coupling rest on a further run, with no atom moved. All the others leave it out. In our tests on six compounds, our DFT code and VASP differed by 0.01 eV per atom on average in the coupling's effect on the formation energy.", "The hull is built from a list of measured and predicted phases of these elements, in the same method. Most of those were relaxed by a learned potential and then loosely by DFT, which in a few left the potential's cell as it was.", "The formation energy leaves out zero-point energy, which matters with so much hydrogen.", "A label such as I1 counts that element's sites, in the structure's order.", "The formation energy is relative to bcc Na, H₂ molecules and solid I₂.", "Our list of phases has no other structure of this formula, so none was compared.", "The gap of a halide in r²SCAN+rVV10 is typically 25 to 35% too narrow, by our tests.", "With spin–orbit coupling a gap in r²SCAN+rVV10 is usually too narrow, so it needn't be nearer the real one than the gap without."], "values": {"formation_energy_eV_per_atom": -0.699, "energy_above_hull_meV_per_atom": 38, "cohesive_energy_eV_per_atom": 2.29, "band_gap_eV": 4.06, "gap_is_direct": false, "least_direct_gap_eV": 4.2, "density_g_per_cm3": 3.74, "volume_Å3_per_atom": 30.82, "magnetic_order": "none", "formation_energy_with_spin_orbit_eV_per_atom": -0.686, "band_gap_with_spin_orbit_eV": 3.77, "least_direct_gap_with_spin_orbit_eV": 3.98, "dimensions_of_bonding": 3, "is_polar": false, "nearest_neighbours_Å": {"H–I": 1.85, "Na–I": 3.15}, "neighbours": {"Na": "6 I (2 at 3.15, 2 at 3.18 and 2 at 3.21 Å) [NaI₆ octahedron]", "H": "2 I at 1.85 and 1.97 Å (177° apart)", "I1": "1 H at 1.85 Å and 3 Na (1 at 3.18 and 2 at 3.21 Å)", "I2": "1 H at 1.97 Å and 3 Na (2 at 3.15 and 1 at 3.18 Å)"}, "lowest_mixture_of_other_formulas": [{"formula": "NaI", "space_group": "Fm-3m", "share_of_atoms": 0.5, "formation_energy_eV_per_atom": -1.472, "structure_is_from": "the Materials Project"}, {"formula": "H2", "space_group": "I4/mmm", "share_of_atoms": 0.25, "formation_energy_eV_per_atom": -0.004, "structure_is_from": "the Materials Project"}, {"formula": "I2", "share_of_atoms": 0.25}], "energy_above_that_mixture_meV_per_atom": 38}, "structure": {"cell": {"a": 15.891, "b": 4.574, "c": 6.786}, "sites": [["Na", "4c", 0.1246, 0.25, 0.0248], ["H", "4c", 0.375, 0.25, 0.0184], ["I", "4c", 0.3017, 0.25, 0.8072], ["I", "4c", 0.448, 0.25, 0.2537]], "relaxed_in": "r²SCAN+rVV10", "before_relaxation": {"source": "a calculated one from the Alexandria database", "space_group": "Pnma", "cell": {"a": 16.532, "b": 4.739, "c": 6.975}, "sites": [["Na", "4c", 0.1297, 0.25, 0.0583], ["H", "4c", 0.3743, 0.25, 0.0562], ["I", "4c", 0.3047, 0.25, 0.8404], ["I", "4c", 0.4403, 0.25, 0.2875]]}}, "notes_on_the_results": {"notes": ["Through its 6 I, Na shares edges with 4 Na, and corners with 4 Na (Na–I–Na 127°).", "No moments survive from a start with parallel spins.", "The band gap is indirect, from Γ to a point near k = (0, 0, 0.4). The least direct gap lies at a point near k = (0, 0, 0.34). Here k is in the reciprocal axes of the conventional cell."], "on_the_method": {"known_error": "On compounds with a large volume per atom in our tests, it missed measured formation enthalpies by 0.06 eV per atom and volumes by 1.7% on average. Its competing phases and elements may have used any of our builds. Put on one zero, their energies agreed within 0.13 meV per atom in nine of ten, but about one magnetic run in fifty ended in another state."}}, "run_times": {"relaxation_and_ground_state": ["The learned potential PET-MAD, first guess at the structure, which DFT may not use (16 atoms): 17 s on 4 vCPUs (Intel Xeon).", "Our DFT code, r²SCAN+rVV10 single point, 2 runs (16 atoms): 18 s (12 k-points) and 34 s (24 k-points, spin-polarised) on 4 vCPUs (Intel Xeon).", "Our DFT code, r²SCAN+rVV10 single point (16 atoms, 80 k-points): 9 s on 16 vCPUs (Intel Xeon).", "Our DFT code, r²SCAN+rVV10 relaxation (16 atoms, 24 k-points, 7 steps): 11 s on 16 vCPUs (Intel Xeon).", "Our DFT code, r²SCAN+rVV10 single point with band energies, 2 runs (16 atoms, 24 k-points): 12 s (bands at 32 k-points) and 14 s (bands at 45 k-points) on 16 vCPUs (Intel Xeon).", "Our DFT code, r²SCAN+rVV10 single point with band energies (16 atoms, 24 k-points, bands at 7 k-points): 32 s on 4 vCPUs (Intel Xeon).", "Our DFT code, r²SCAN+rVV10+SOC single point with band energies, 2 runs (16 atoms, 12 k-points): 14 s (with a search for the band edges over many further k-points) and 20 s (bands at 15 k-points) on 16 vCPUs (Intel Xeon).", "Together these used 28 vCPU-minutes."]}}